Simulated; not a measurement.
{"material": "amorphous Ge₂₈Sb₁₆Te₂₉Se₂₇", "family": "selector and phase-change alloys", "design": {"base": "Ge", "second": "Sb", "second_percent": 16, "third": "Te", "third_percent": 29, "fourth": "Se", "fourth_percent": 27}, "nominal_atomic_percent": {"Ge": 28.0, "Sb": 16.0, "Se": 27.0, "Te": 29.0}, "method": "One cell of this glass, which learned potentials quenched from the melt and DFT then relaxed. One cell's values scatter about the glass's. The melts were cooled under a load, which was chosen to bring six trial glasses near their measured densities. So fast a quench leaves more disorder than a real glass has, and the composition may really crystallise or unmix. VASP then calculated the cells in r²SCAN+rVV10 at one k-point, without spin. A learned potential proposes how the ions follow a strain or a field, and directions in which it slides are pinned. That can leave one cell's modulus a fifth too high. The moduli are Voigt's averages, an upper bound. Neighbours are counted within 0.4 Å of the sum of their covalent radii but not across four-membered rings, and their means are over the atoms. The mean bond length averages each kind of bond's median. The formation energy is from the elements' crystals and molecules, with no correction. The electrons' responses are plain r²SCAN's. The spectrum is of independent electrons on a finer mesh, with the empty bands raised by HSE06's shift. Tauc's line is fitted where α is 100,000 to 400,000 per cm. The index is at 1550 nm, from that spectrum alone. The index leaves out the defects' absorption, below the Tauc gap or under 0.25 eV in r²SCAN. A nearly gapless cell's index can be a fifth from the others'.", "check_against_measurements": {"summary": "Against measurements on chalcogenide films and glasses, this method's mean error, and its root-mean-square error in a change, were: density 3% low and 4% (32 cases, and 1 with no value); Young's modulus 14% low and 20% (32 cases); index 7% high and 11% (18 cases); dielectric constant κ 4% high and 24% (8 cases, and 2 with no value); Tauc gap 22% low and 29% (27 cases). Over amorphous materials of all sorts, they were 1% high and 2% for 50 bond lengths, and 1% high and 13% for 53 coordination numbers. Between like materials the Tauc gap did no better than predicting no change. There were too few cases to judge dielectric constant κ. No formation energy or thermal conductivity was compared.", "properties": {"density": {"bar": "met", "least_change_taken_as_resolved": "10%"}, "Young's modulus": {"bar": "missed, with an error in a change of 20%, against a bar of 13% and 44% for predicting no change", "least_change_taken_as_resolved": "22%"}, "refractive index": {"bar": "missed, with an error in a change of 11%, against a bar of 3.5% and 22% for predicting no change", "least_change_taken_as_resolved": "13%"}, "mean bond length": {"bar": "missed, with an error in a change of 2.7% among films, against a bar of 2% and 22% for predicting no change", "least_change_taken_as_resolved": "4%"}, "mean coordination number": {"bar": "missed, with an error in a change of 13% (15% among films), against a bar of 10% and 69% for predicting no change", "least_change_taken_as_resolved": "17%"}}, "failed": {"Tauc gap, between like materials": "an error in a change of 29%, against a bar of 9% and 24% for predicting no change"}}, "atoms_in_the_cell": {"Ge": 28, "Sb": 16, "Se": 27, "Te": 29}, "density_g_per_cm3": 5.294, "youngs_modulus_gpa": 24.981, "mean_coordination": 2.94, "mean_bond_length_angstrom": 2.673, "formation_energy_ev_per_atom": -0.058, "static_dielectric_constant": 26.075, "refractive_index": 4.106, "tauc_gap_ev": 0.752, "bulk_modulus_gpa": 19.266, "shear_modulus_gpa": 9.729, "electronic_dielectric_constant": 13.902, "hse06_gap_between_levels_at_gamma_ev": 0.967, "failures": [], "structure_from_the_learned_potential": {"cubic_cell_side_angstrom": 14.519, "positions_angstrom": {"Ge": [[8.151, 11.298, 11.504], [11.343, 3.593, 14.256], [4.273, 5.185, 2.735], [2.766, 5.902, 0.624], [10.263, 9.906, 6.152], [12.515, 1.132, 9.281], [5.981, 4.347, 7.685], [10.546, 6.547, 6.991], [11.447, 7.775, 13.976], [1.902, 12.387, 12.794], [5.064, 3.445, 13.951], [4.245, 6.31, 11.963], [14.348, 7.06, 11.562], [7.953, 0.245, 4.099], [14.337, 0.147, 2.141], [2.301, 0.607, 2.79], [10.914, 6.408, 2.898], [11.165, 9.108, 10.621], [10.652, 13.923, 6.734], [3.23, 11.48, 2.218], [3.766, 7.453, 4.311], [14.371, 4.126, 2.58], [7.012, 6.193, 4.575], [0.948, 13.319, 9.354], [14.422, 11.216, 1.205], [4.177, 5.812, 8.78], [2.187, 7.007, 7.741], [14.391, 9.632, 4.636]], "Sb": [[5.39, 13.225, 10.722], [8.313, 3.424, 11.64], [11.138, 5.164, 10.905], [5.26, 0.229, 3.51], [10.903, 2.107, 3.036], [13.167, 10.237, 8.323], [3.716, 10.178, 9.155], [9.039, 10.995, 4.005], [0.198, 1.586, 5.981], [10.974, 12.211, 2.189], [8.85, 2.751, 8.849], [6.156, 10.014, 3.151], [5.899, 14.246, 0.73], [0.005, 4.3, 9.09], [1.857, 0.935, 10.681], [9.999, 10.141, 0.013]], "Se": [[13.035, 8.995, 12.455], [14.228, 11.423, 6.302], [11.993, 8.32, 5.735], [12.742, 6.662, 9.528], [13.625, 13.281, 0.274], [2.75, 7.556, 13.286], [13.73, 14.183, 7.793], [5.967, 5.628, 13.44], [9.11, 2.179, 4.924], [3.718, 8.995, 2.362], [0.515, 5.588, 6.852], [6.385, 6.489, 2.323], [0.856, 11.769, 3.31], [2.887, 12.476, 8.215], [5.837, 4.233, 5.282], [14.08, 11.729, 10.399], [8.394, 13.163, 5.867], [7.904, 5.357, 8.58], [7.442, 13.439, 12.299], [3.147, 4.655, 10.61], [1.726, 10.503, 14.415], [12.756, 5.105, 12.955], [10.498, 11.343, 11.658], [12.383, 3.167, 8.023], [5.278, 7.488, 10.13], [9.368, 5.73, 4.838], [10.812, 11.61, 7.779]], "Te": [[1.209, 8.665, 9.572], [9.54, 4.619, 1.27], [2.37, 8.966, 5.997], [9.071, 14.362, 1.73], [3.265, 14.384, 14.013], [5.889, 8.153, 5.855], [9.115, 8.571, 2.268], [12.599, 14.425, 4.144], [5.727, 11.399, 0.615], [4.793, 12.078, 4.643], [8.89, 8.496, 7.816], [10.276, 1.7, 12.783], [7.428, 9.436, 13.176], [5.941, 2.898, 1.804], [9.469, 7.276, 11.889], [5.88, 2.003, 11.976], [12.614, 9.516, 1.842], [2.463, 3.538, 13.991], [2.077, 2.383, 8.186], [0.327, 6.439, 1.569], [4.118, 10.916, 11.894], [1.891, 3.086, 3.84], [13.64, 2.402, 0.693], [10.164, 0.011, 9.453], [6.27, 1.768, 8.165], [13.765, 1.539, 11.523], [2.155, 14.249, 5.346], [6.968, 11.403, 9.136], [12.516, 4.198, 4.397]]}}, "structure_relaxed_by_dft": {"cubic_cell_side_angstrom": 14.547, "positions_angstrom": {"Ge": [[8.195, 11.305, 11.539], [10.997, 3.682, 14.056], [4.137, 5.191, 2.692], [2.711, 5.941, 0.522], [10.251, 9.747, 6.33], [12.503, 1.119, 9.287], [5.882, 4.291, 7.584], [10.608, 6.47, 7.133], [12.172, 7.359, 14.077], [1.928, 12.356, 12.721], [4.924, 3.517, 13.791], [4.097, 6.399, 11.813], [0.119, 7.095, 11.456], [8.124, 0.185, 4.292], [14.222, 0.26, 2.095], [2.214, 0.614, 2.599], [10.733, 6.342, 2.846], [11.335, 9.026, 10.87], [10.801, 13.727, 6.832], [3.445, 11.685, 2.077], [3.752, 7.525, 4.154], [14.243, 4.217, 2.538], [6.959, 6.134, 4.529], [0.953, 13.421, 9.379], [14.502, 11.289, 1.266], [4.135, 5.871, 8.614], [2.15, 7.144, 7.678], [14.448, 9.683, 4.548]], "Sb": [[5.356, 13.474, 11.236], [8.352, 3.3, 11.596], [11.594, 4.99, 11.425], [5.464, 0.267, 3.822], [10.903, 2.234, 3.109], [13.26, 10.189, 8.346], [3.894, 10.446, 8.979], [9.129, 10.889, 4.123], [0.021, 1.664, 5.842], [11.021, 12.032, 2.193], [8.783, 2.585, 8.764], [6.294, 10.09, 3.191], [6.142, 14.473, 0.974], [14.328, 4.452, 9.075], [1.77, 1.08, 10.669], [10.067, 10.038, 14.536]], "Se": [[13.329, 9.019, 12.548], [14.101, 11.434, 6.257], [12.02, 8.226, 5.906], [12.612, 6.618, 9.517], [13.591, 13.278, 0.286], [2.491, 7.575, 13.13], [13.772, 14.221, 7.8], [5.771, 5.742, 13.37], [9.214, 2.14, 5.131], [3.894, 9.14, 2.264], [0.439, 5.707, 6.842], [6.28, 6.41, 2.288], [0.931, 11.724, 3.381], [2.952, 12.778, 8.23], [5.76, 4.146, 5.18], [14.182, 11.746, 10.404], [8.512, 13.023, 5.97], [7.854, 5.179, 8.502], [7.571, 13.383, 12.589], [3.038, 4.738, 10.47], [1.735, 10.56, 14.434], [13.621, 5.398, 13.056], [10.563, 11.332, 11.775], [12.214, 3.172, 8.07], [5.234, 7.54, 10.026], [9.289, 5.725, 4.846], [10.818, 11.456, 7.97]], "Te": [[1.443, 8.935, 9.496], [9.332, 4.378, 1.432], [2.378, 9.038, 5.879], [9.124, 14.447, 1.868], [3.652, 14.274, 13.73], [5.806, 8.042, 5.877], [8.977, 8.515, 2.211], [12.614, 14.494, 4.159], [6.036, 11.572, 0.796], [4.796, 12.182, 4.684], [8.816, 8.329, 7.941], [9.9, 1.447, 13.081], [7.534, 9.315, 13.051], [5.639, 2.883, 1.644], [9.841, 7.079, 12.288], [5.761, 2.215, 11.666], [12.613, 9.577, 1.945], [2.312, 3.587, 13.883], [1.977, 2.444, 8.197], [0.358, 6.59, 1.693], [4.137, 10.892, 11.816], [1.709, 3.035, 3.733], [13.356, 2.495, 0.703], [10.184, 14.433, 9.458], [6.14, 1.694, 8.061], [13.685, 1.543, 11.566], [2.137, 14.455, 5.212], [7.071, 11.748, 9.24], [12.504, 4.331, 4.485]]}}, "run_times": ["melt and quench on a learned NEP in LAMMPS, and an anneal on PET-MAD-S 1.6, 6 runs (100 atoms): 1,199 to 1,270 s each on 4 vCPUs (AMD EPYC).", "r²SCAN+rVV10 relaxation in VASP, 6 runs (100 atoms): 314 to 1,078 s each on 16 vCPUs (AMD EPYC, Intel Xeon).", "r²SCAN response to a field in VASP, with no result: 4,849 s on 16 vCPUs (AMD EPYC).", "r²SCAN+rVV10 elastic constants in VASP, 6 runs (100 atoms): 660 to 1,376 s each on 16 vCPUs (AMD EPYC, Intel Xeon).", "HSE06 levels in VASP, 4 runs (100 atoms): 182 to 244 s each on 16 vCPUs (AMD EPYC, Intel Xeon).", "r²SCAN optical spectrum in VASP, 4 runs (100 atoms): 406 to 641 s each on 16 vCPUs (AMD EPYC, Intel Xeon).", "r²SCAN response to a field in VASP, 3 runs (100 atoms): 1,670 to 3,053 s each on 16 vCPUs (AMD EPYC, Intel Xeon).", "r²SCAN+rVV10 force constants in VASP, 3 runs (100 atoms): 435 to 789 s each on 16 vCPUs (AMD EPYC, Intel Xeon)."]}